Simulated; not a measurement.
{"formula": "CsMnF3", "space_group": "Pm-3m", "property": "magnetic ordering temperature, exchange couplings and magnons", "method": {"name": "r²SCAN+U (U = 1.7 eV on Mn) fit to collinear orders' energies, with a classical Monte Carlo", "program": "The DFT code and UppASD 6.0.2", "known_error": "On oxides and fluorides with a U it was mostly too low, and came within a quarter of the measured ordering temperature for 7 of 9 in our first test but only 1 of 11 in a second, where it gave 0.1 to 2 times the measured one, and it was far too high for a ferromagnetic iodide."}, "notes": ["The couplings are from the energies of collinear orders, with the relaxed crystal held. 14 runs were made, in cells of up to 20 atoms. The k-meshes have 30 to 64 points.", "The magnons are from linear spin-wave theory without anisotropy.", "The Curie–Weiss temperature is much rougher than an ordering temperature, and can have the wrong sign where couplings compete.", "A coupling's neighbours are the number of such pairs that an atom of its first site has, on average.", "With the same couplings, quantum spins S would have mean-field and Curie–Weiss temperatures (S + 1)/S times as large as these classical ones.", "With a U the couplings and magnons may still be too strong. Classical spins order too low, which can hide that in the temperature.", "The remaining notes are on the crystal's structure and ground state.", "In our tests on five chlorides and bromides, the gap in r²SCAN with a U was up to 1.5 eV too narrow. We have tested no fluoride, whose gap may be several eV too narrow.", "r²SCAN+U can choose the wrong magnetic order, or give one to a crystal that really has none."], "values": {"neel_temperature_K": 56, "mean_field_temperature_K": 79, "curie_weiss_temperature_K": -88, "model_keeps_the_order": true, "magnon_bandwidth_meV": 8.2, "fastest_magnon_speed_km_per_s": 3.1, "mean_spins_with_what_they_induce_μB": {"Mn": 5.0}, "chief_couplings": [{"pair": "Mn–Mn", "distance_Å": 4.33, "neighbours": 6, "spins": "opposed", "J_meV": -3.6}, {"pair": "Mn–Mn", "distance_Å": 6.13, "neighbours": 12, "spins": "parallel", "J_meV": -0.08}, {"pair": "Mn–Mn", "distance_Å": 8.67, "neighbours": 6, "spins": "parallel", "J_meV": -0.02}]}, "measured": ["Measured on CsMnF3 (P63/mmc): Curie-Weiss temperature -91 K.", "Measured on CsMnF3 (P63/mmc): Néel temperature 53.06 K (heat capacity).", "Measured on CsMnF3 (P63/mmc): Néel temperature 53.5 K (initial magnetic susceptibility).", "Measured on CsMnF3 (P63/mmc): Néel temperature 53.5 K."], "structure": {"cell": {"a": 4.333}, "sites": [["Cs", "1a", 0, 0, 0], ["Mn", "1b", 0.5, 0.5, 0.5], ["F", "3c", 0, 0.5, 0.5]], "relaxed_in": "r²SCAN+U (U = 1.7 eV on Mn)", "starting_structure": "a calculated one from the Materials Cloud three-dimensional crystals database, as copied in the data set Massive Atomic Diversity"}, "ground_state": {"method": "r²SCAN+U", "program": "dft", "energy_above_hull_meV_per_atom": 0, "magnetic_order": "antiferromagnetic"}, "notes_on_the_results": {"notes": ["They are fitted to E = −Σ J e·e over pairs of unit vectors, so a positive J favours parallel spins. There are 4 couplings, out to 8.7 Å, which take in those of longer bonds. Of the couplings, 1 is too small to tell from none, and taken as none. The fit misses the energies by 0.01 meV per spin, where those energies span 22 meV per spin.", "All of one atom's couplings add up to: Mn +20.5 meV. In such a sum each counts as positive where it favours this order. In the model, parallel spins lie 22 meV per spin above this order, with the structure held.", "In the model this order is stable against every small turn, so no spiral, canting or other order lies lower."]}, "run_times": {"this_property": ["r²SCAN+U single point, 14 runs (spin-polarised): from 7 s (10 atoms, 4×4×4 k-mesh) to 18 s (20 atoms, 30 k-points) on 4 vCPUs (AMD EPYC), summing to 2.6 min.", "UppASD, classical Heisenberg Monte Carlo temperature scan with the model's ground state and spin waves (2 spins and 24 couplings per cell, supercells of some thousands of spins): 24 s on 16 vCPUs (Intel Xeon).", "Together these used 17 vCPU-minutes."]}}